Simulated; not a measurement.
{"formula": "YCuOSe", "space_group": "P4/nmm", "property": "point defect", "of": {"defect": "interstitial H"}, "method": {"name": "HSE06 supercell at one k-point, with the atoms held where r²SCAN left them after a search in PBEsol, and corrected for its size", "program": "VASP 6.6.1, with our DFT code for the band gap and the permittivities, and pydefect 0.10.1 for the correction", "known_error": "Hydrogen's levels were 0.09 eV from measured ones on average in eight semiconductors."}, "notes": ["Charges from +1 to −1 were calculated, in a supercell of 64 atoms whose images lie 11.0 Å apart. There, at one mean-value k-point, away from Γ, VASP relaxed twelve defect structures with PBEsol, and then, with r²SCAN, the best at each charge that the defect held. A relaxation stops, often at its first step in the second functional, once it is predicted to gain under 4 meV more in the first or 8 meV in the second, and that gain is counted. One that runs out of steps may have up to 50 meV left. The size correction (after Kumagai and Oba) uses a static permittivity of 14 to 21 by axis.", "Only its likeliest places were calculated, so a lower one may have been missed. Only the nearest neighbours are listed, so longer bonds may be left out.", "The remaining notes are on the crystal's structure and ground state.", "r²SCAN puts Cu's and Ag's filled d levels too high, so such a compound's gap is typically 0.6 to 1.1 eV too narrow, and can close."], "caution": "Some of these results are doubtful; see the notes after them.", "structure": {"origin_choice": 2, "cell": {"a": 3.872, "c": 8.737}, "sites": [["Y", "2c", 0.25, 0.25, 0.3723], ["Cu", "2a", 0.75, 0.25, 0], ["O", "2b", 0.75, 0.25, 0.5], ["Se", "2c", 0.25, 0.25, 0.8185]], "relaxed_in": "r²SCAN", "starting_structure": "a calculated one from the Materials Cloud three-dimensional crystals database, as copied in the data set Massive Atomic Diversity"}, "values": {"host_band_gap_eV": 2.43, "stable_charges": [1, -1], "transition_levels": [{"charges": "+1/-1", "above_valence_band_eV": 1.13, "below_conduction_band_eV": 1.3}]}, "ground_state": {"method": "r²SCAN", "program": "our DFT code", "energy_above_hull_meV_per_atom": 13, "magnetic_order": "none"}, "notes_on_the_results": {"notes": ["VASP then ran HSE06 on four of the defect's structures and on the perfect cell, with the atoms held. Those are the states that were stable in r²SCAN or might become so, and the hybrid hasn't tested any other charge. The valence-band top is the perfect cell's highest level, moved by r²SCAN's step from its k-point to the true top, and the gap of 2.4 eV is HSE06's by our DFT code.", "As the Fermi level rises through the gap, the defect's charge goes from +1 to −1. (+1/−1) lies 1.13 eV above the valence-band top and 1.30 eV below the conduction-band bottom. It takes more than one electron at once (negative U), and there the charge 0 lies 0.22 eV higher.", "Counting from the valence-band top, the study from r²SCAN's energies, in the same gap, has (+1/0) at 1.06 eV; (0/−1) at 1.18 eV.", "At a charge of +1, it has 1 O at 1.00 Å. At a charge of −1, it has 2 Cu at 1.78 Å and 1 Y at 2.10 Å.", "HSE06 often makes so wide a gap too narrow, by a few tenths of an eV or, in the widest, by over 2 eV, so levels may lie further from one edge or both than is given, and one just inside the true gap may be missed."]}, "run_times": {"this_property": ["Our DFT code, r²SCAN single point (8 atoms, 72 k-points): 7 s on 4 vCPUs (AMD EPYC).", "Our DFT code, HSE06 single point with band energies (8 atoms, 72 k-points, bands at 1 k-point): 24 s on 16 vCPUs (AMD EPYC).", "Our DFT code, r²SCAN single point with band energies (8 atoms, 128 k-points, bands at 4 k-points): 8 s on 4 vCPUs (AMD EPYC).", "Our DFT code, r²SCAN DFPT Γ-point phonons, permittivity and Born charges with their ground state (8 atoms, 100 k-points, further k-points of its own for the field's response): 24 s on 16 vCPUs (AMD EPYC).", "pydefect, finite-size charge corrections, 19 runs: 2 to 3 s each on 4 vCPUs (AMD EPYC), summing to 43 s.", "Its runs, timed or not, include those on the perfect crystal, and the semilocal search for the defect's structures."]}}